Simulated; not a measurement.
{"formula": "Na2Pb3PaSe6", "space_group": "C2/m", "property": "Bader charges", "method": {"name": "r²SCAN+rVV10, with Bader's analysis of the density", "program": "our DFT code", "known_error": "In our tests on over 100 crystals, our DFT code's and VASP's mean charges of an element differed by 0.01 e in the median, and by about 0.3 e at most, in perchlorates, where our DFT code's match a calculation with all the electrons."}, "notes": ["A Bader charge is not an oxidation state: in a salt it's usually smaller, and in an alloy it also counts how the atoms share the space.", "Our own script averages the atoms' charges, and gives any maximum of the density on a bond between two like atoms of a non-metal or metalloid to those atoms.", "The values leave out spin–orbit coupling.", "The remaining notes are on the crystal's structure and ground state.", "Few compounds of Pa have been made, so a missing competing phase is likelier than usual.", "A partly filled 5f shell has several states in r²SCAN, and a calculation can end in one that is up to 0.1 eV per atom above the lowest, with another gap and another ranking of the magnetic orders.", "r²SCAN puts the filled 5f levels of protactinium too high and the empty ones too low, so the real gap may be much wider than r²SCAN's.", "The ground state's two gaps alone don't show whether spin–orbit coupling has inverted the bands.", "With spin–orbit coupling a gap in r²SCAN+rVV10 is usually too narrow, unless the bands are inverted, so it needn't be nearer the real one than the gap without.", "r²SCAN+rVV10 can choose the wrong magnetic order, or give one to a crystal that really has none."], "caution": "The crystal's structure or ground state is in some doubt; see the notes after the results.", "structure": {"cell": {"a": 7.378, "b": 12.741, "c": 7.456, "beta": 108.88}, "sites": [["Na", "4g", 0, 0.1673, 0], ["Pb", "2c", 0, 0, 0.5], ["Pb", "4h", 0, 0.3341, 0.5], ["Pa", "2b", 0, 0.5, 0], ["Se", "4i", 0.2635, 0, 0.2442], ["Se", "8j", 0.2375, 0.3417, 0.2335]], "relaxed_in": "r²SCAN+rVV10", "starting_structure": "a calculated one from the Alexandria database"}, "values": {"mean_charges_e": {"Na": 0.86, "Pb": 0.97, "Pa": 2.07, "Se": -1.12}, "mean_basin_volumes_Å3": {"Na": 9.7, "Pb": 25.6, "Pa": 21.8, "Se": 35.6}}, "ground_state": {"method": "r²SCAN+rVV10", "program": "our DFT code", "energy_above_hull_meV_per_atom": 11, "magnetic_order": "ferromagnetic", "kind_of_order_is_decided_in_this_method": false}, "notes_on_the_results": {"notes": ["The remaining notes are on the crystal's structure and ground state.", "The ground state's moments on protactinium are the spins alone, without the orbital moments that spin–orbit coupling brings. The real moments on protactinium, and their order, may be quite different, or they may vanish.", "The magnetic order is undecided, since the lowest states are too close to rank with confidence. The spins lie 7.4 Å or more apart and hardly couple, so they would be paramagnetic at all but the lowest temperatures.", "The gap depends on the order: in r²SCAN+rVV10 and on the same k-points, another state, with opposed spins and no net moment, has a gap that is 0.11 eV wider."]}, "run_times": {"this_property": ["Our DFT code, r²SCAN+rVV10 single point with Bader charges (12 atoms, 120 k-points, spin-polarised): 20 s on 16 vCPUs (AMD EPYC)."]}}